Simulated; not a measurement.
{"formula": "Rb3In(OH)6", "space_group": "R-3c", "property": "relaxed structure and formation energy", "method": {"name": "r²SCAN", "program": "dft", "known_error": "On oxides and halides in our tests, it missed measured formation enthalpies by 0.07 eV per atom and volumes by 1% on average. Its competing phases and elements may have used any of our builds. Put on one zero, their energies agreed within 0.13 meV per atom in nine of ten, but about one magnetic run in fifty ended in another state."}, "notes": ["A learned potential took the relaxation's first steps, and DFT finished it. No distortion of lower symmetry was looked for, except any that an order of spins or orbitals brings, so the crystal may be unstable against one.", "The hull is built from a list of measured and predicted phases of these elements, in the same method. Most of those were relaxed by a learned potential and then loosely by DFT, which in a few left the potential's cell as it was.", "The formation energy leaves out zero-point energy, which matters with so much hydrogen.", "The formation energy is relative to bcc Rb, tetragonal In, O₂ molecules and H₂ molecules.", "Our list of phases has no other structure of this formula, so none was compared.", "The gap in r²SCAN is typically 20 to 30% too narrow, by our tests."], "structure": {"cell": {"a": 11.394, "c": 11.565}, "sites": [["Rb", "18e", 0.3784, 0, 0.25], ["In", "6b", 0, 0, 0], ["O", "36f", 0.0136, 0.1627, 0.3896], ["H", "36f", 0.0557, 0.1559, 0.3197]], "relaxed_in": "r²SCAN", "before_relaxation": {"source": "a guess, made by putting other elements into another crystal's structure, and relaxing or resizing it with learned potentials", "space_group": "R-3c", "cell": {"a": 11.453, "c": 11.566}, "sites": [["Rb", "18e", 0.3804, 0, 0.25], ["In", "6b", 0, 0, 0], ["O", "36f", 0.014, 0.1631, 0.3896], ["H", "36f", 0.0562, 0.1573, 0.3196]]}}, "values": {"formation_energy_eV_per_atom": -1.421, "energy_above_hull_meV_per_atom": 0, "cohesive_energy_eV_per_atom": 3.65, "band_gap_eV": 3.82, "gap_is_direct": false, "least_direct_gap_eV": 3.98, "density_g_per_cm3": 3.63, "volume_Å3_per_atom": 13.55, "magnetic_order": "none", "dimensions_of_bonding": 3, "is_polar": false, "nearest_neighbours_Å": {"O–H": 0.96, "In–O": 2.19, "Rb–O": 2.87}, "neighbours": {"Rb": "8 O at 2.87 to 3.19 Å", "In": "6 O at 2.19 Å [InO₆ octahedron]", "O": "1 H at 0.96 Å, 1 In at 2.19 Å and 4 Rb at 2.87 to 3.19 Å", "H": "1 O at 0.96 Å, facing 1 O at 2.54 Å (O–H···O 130°)"}, "shortest_distances_of_other_pairs_Å": {"Rb–In": 3.7, "Rb–Rb": 3.96}, "lowest_mixture_of_other_formulas": [{"formula": "RbOH·H2O", "space_group": "Cmc2_1", "share_of_atoms": 0.562, "formation_energy_eV_per_atom": -1.292, "structure_is_from": "the Materials Project"}, {"formula": "RbOH", "space_group": "Cmc2_1", "share_of_atoms": 0.281, "formation_energy_eV_per_atom": -1.408, "structure_is_from": "the Materials Project"}, {"formula": "In2O3", "space_group": "Ia-3", "share_of_atoms": 0.156, "formation_energy_eV_per_atom": -1.851, "structure_is_from": "the Materials Project"}], "energy_above_that_mixture_meV_per_atom": -10}, "notes_on_the_results": {"notes": ["The relaxed crystal is itself among the listed phases, one built by analogy with a form of Rb₃ScO₆H₆.", "No moments survive from a start with parallel spins.", "The band gap is indirect, from the zone-boundary point k = (0.5, 0.5, 0) to Γ. The least direct gap lies at Γ. Here k is in the reciprocal axes of the conventional cell."]}, "run_times": {"relaxation_and_ground_state": ["The learned potential PET-MAD, first guess at the structure, which DFT may not use (32 atoms): 15 s on 4 vCPUs (AMD EPYC).", "r²SCAN single point (32 atoms, 3×3×3 k-mesh, spin-polarised): 25 s on 4 vCPUs (Intel Xeon).", "r²SCAN single point (32 atoms, 100 k-points): 6 s on 16 vCPUs (AMD EPYC).", "r²SCAN relaxation (32 atoms, 3×3×3 k-mesh, 7 steps): 7 s on 16 vCPUs (Intel Xeon).", "r²SCAN single point with band energies (32 atoms, 3×3×3 k-mesh, bands at 24 k-points): 5 s on 16 vCPUs (AMD EPYC).", "r²SCAN single point with band energies (32 atoms, 3×3×3 k-mesh, bands at 8 k-points): 24 s on 4 vCPUs (Intel Xeon).", "Together these used 9.1 vCPU-minutes."]}}